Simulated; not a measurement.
{"formula": "Cu3Se2Cl2", "space_group": "P2/m", "property": "plasma frequency and Fermi velocity", "method": {"name": "r²SCAN", "program": "The DFT code and BoltzTraP2 26.3.1", "known_error": "In our tests on 28 metals, its plasma frequencies missed the measured ones by 13% in the median and were mostly too high, most of all in the magnets Fe and FeSn, at 1.7 and 2.6 times the measured."}, "notes": ["BoltzTraP2 interpolated the bands from 722 irreducible k-points. The sums over the Fermi surface are at 300 K, without spin–orbit coupling. The plasma frequency is Drude's, unscreened. All electrons are taken to have one mean free path λ, which isn't calculated. Correlations that make electrons heavier are left out.", "These are the figures of the magnetic order that is given, and can change much with that order.", "The remaining notes are on the crystal's structure and ground state.", "r²SCAN binds monovalent Cu in halides too weakly against divalent Cu and the metal, by 0.3 to 0.5 eV for each Cu atom in our tests against measurement. So it makes the real CuCl, CuBr and CuI unstable, and halides with less Cu too stable."], "caution": "The crystal's structure or ground state is in some doubt; see the notes after the results.", "values": {"plasma_frequency_eV": 2.11, "rms_fermi_velocity_1e5_m_per_s": 3.01, "resistivity_times_mean_free_path_1e-16_ohm_m2": 35.8, "lowest_plasma_frequency_eV": 1.29, "highest_plasma_frequency_eV": 2.94, "resistivity_times_mean_free_path_along_best_axis_1e-16_ohm_m2": 21.8, "resistivity_times_mean_free_path_along_worst_axis_1e-16_ohm_m2": 72.6, "spin_polarisation_of_current_percent": -24}, "structure": {"cell": {"a": 6.032, "b": 3.833, "c": 6.525, "beta": 111.77}, "sites": [["Cu", "1a", 0, 0, 0], ["Cu", "2n", 0.3612, 0.5, 0.6617], ["Se", "2m", 0.3133, 0, 0.848], ["Cl", "2n", 0.2145, 0.5, 0.2835]], "relaxed_in": "r²SCAN", "starting_structure": "a calculated one from the Alexandria database"}, "ground_state": {"method": "r²SCAN", "program": "dft", "energy_above_hull_meV_per_atom": 29, "magnetic_order": "ferromagnetic", "kind_of_order_is_decided_in_this_method": false}, "notes_on_the_results": {"notes": ["The plasma frequency is 2.94 eV along b, 1.74 along a and 1.29 normal to the ab plane, with a root mean square of 2.11.", "The resistivity times λ is 21.8 × 10⁻¹⁶ Ω m² along b, 41.4 at 3° from a and 72.6 at 3° from the normal to the ab plane, with a harmonic mean of 35.8.", "The mean plasma frequency is 1.30 eV for the majority spin and 1.66 eV for the minority spin, which add in squares. In these sums the two spins have 0.14 and 0.24 states per eV and atom, with root-mean-square velocities of 3.08 and 2.98 × 10⁵ m/s. With one relaxation time, the current's spin polarisation is 24%, in favour of the minority spin.", "The remaining notes are on the crystal's structure and ground state.", "The crystal's relaxation began in space group P-1 with 7 atoms in the primitive cell, and ended within 0.03 Å of the higher symmetry of space group P2/m.", "The magnetic order is undecided, since the lowest states are too close to rank with confidence. DFT often gives a metal weak moments that the real one lacks, so this one's may not be real."]}, "run_times": {"this_property": ["r²SCAN single point with band energies, 3 runs (7 atoms, 616 k-points, spin-polarised): from 16 s (bands at 320 k-points) to 56 s (bands at 254 k-points) on 16 vCPUs, summing to 2.1 min.", "BoltzTraP2, band interpolation and Boltzmann transport, 2 runs (7 atoms, 6 bands): 5 s (254 irreducible k-points) and 5 s (722 irreducible k-points) on 4 vCPUs (AMD EPYC).", "Together these used 34 vCPU-minutes."]}}